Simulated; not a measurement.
{"formula": "CrPt3", "space_group": "Pm-3m", "property": "vacancy", "of": {"defect": "Pt vacancy", "charge": 0}, "method": {"name": "r²SCAN supercell, relaxed in a fixed cell", "program": "dft", "known_error": "In 25 pure metals the vacancy's energy was 0.3 eV from the measured one on average and up to 1.1 eV off; no alloy or metallic compound was checked, and of magnetic compounds only two oxides, whose O vacancies were 0.3 and 0.9 eV too high."}, "notes": ["It is in an antiferromagnetic supercell of 80 atoms that repeats every 8.7 Å.", "In the compound the chemical potential of Pt is at most its element's, and wherever it is lower, the vacancy costs less by as much.", "The values leave out spin–orbit coupling.", "The remaining notes are on the crystal's structure and ground state.", "A non-collinear magnetic order, of which none was calculated, may be lower.", "r²SCAN can give a metal moments that are too large, or that the real one lacks, and can choose the wrong order."], "caution": "The crystal's structure or ground state is in some doubt; see the notes after the results.", "values": {"formation_energy_with_its_atom_put_in_its_element_eV": 1.45, "the_same_with_no_atom_moved_eV": 1.73, "element_as": "fcc Pt (space group Fm-3m)", "change_of_net_moment_muB": 0.9}, "structure": {"cell": {"a": 3.9}, "sites": [["Cr", "1a", 0, 0, 0], ["Pt", "3c", 0, 0.5, 0.5]], "relaxed_in": "r²SCAN", "starting_structure": "a measured one from the Crystallography Open Database"}, "ground_state": {"method": "r²SCAN", "program": "dft", "energy_above_hull_meV_per_atom": 0, "magnetic_order": "antiferromagnetic", "kind_of_order_is_decided_in_this_method": false}, "notes_on_the_results": {"notes": ["A magnetic order or a slight distortion makes its Pt atoms unlike, and this is the cheapest that was calculated.", "Relaxing moves the nearest atoms: 4 Cr by 0.07 Å inwards on average; 8 Pt by 0.06 Å inwards on average.", "A learned potential (PET-OMat) gave DFT its first guesses, and found no other low minimum by pushing the atoms around this vacancy. Also relaxed: another Pt, 0.14 eV higher (its largest move is Cr's 0.07 Å); a third Pt, 0.14 eV higher (its largest move is Cr's 0.08 Å).", "The remaining notes are on the crystal's structure and ground state.", "Learned potentials relaxed some other structures of this formula and put them higher, and DFT didn't calculate them, so one may still be lower.", "The magnetic order is undecided, since the lowest states are too close to rank with confidence.", "In its magnetic order, a distortion strains the crystal by up to 0.5% and shifts atoms by up to 0.04 Å, which is averaged out in the structure that is given."]}, "run_times": {"this_property": ["The learned potential PET-OMat, relaxations of a supercell with a vacancy (79 atoms, 3 defect positions): 32 s on 16 vCPUs (Intel Xeon).", "r²SCAN relaxation in a fixed cell, 4 runs (18 k-points, spin-polarised): from 2.5 min (80 atoms, 4 steps) to 5.9 min (79 atoms, 4 steps) on 16 vCPUs (AMD EPYC), summing to 17 min.", "r²SCAN single point, 4 runs (spin-polarised): from 1.9 min to 4.5 min (both of those: 79 atoms, 18 k-points) on 16 vCPUs (AMD EPYC), summing to 13 min.", "r²SCAN single point (16 atoms, 90 k-points, spin-polarised): 43 s on 4 vCPUs (AMD EPYC).", "r²SCAN single point, 3 runs (79 atoms, 140 k-points, spin-polarised): 8.3 to 32 min each on 32 vCPUs (Intel Xeon), summing to 67 min.", "Together these used 44 vCPU-hours.", "Its runs, timed or not, include those on the perfect crystal, but not any shared ones behind its element's energy."]}}